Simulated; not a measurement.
{"property": "capture of carriers at a defect's level", "host": "wurtzite AlN", "formula": "AlN", "space_group": "P6_3mc", "defect": "Hf on a site of Al next to a vacancy of N", "symbol": "Hf_Al–v_N", "level": "(+3/+2)", "series": ["Capture at the levels of Hf_Al–v_N in wurtzite AlN", "Capture at the (+3/+2) level of Hf_Al in wurtzite AlN, alone and with a neighbouring defect", "Capture at the (+3/+2) level of v_N in wurtzite AlN, alone and with a neighbouring defect"], "method": "Every value is calculated by DFT, and not measured, in our plane-wave PAW DFT code. Each is under its method's name: the screened hybrid HSE06; DD-r²SCAN, which is r²SCAN with a share of 1/ε∞ = 0.236 of unscreened exact exchange; the middle-range hybrid HISS; or plain r²SCAN, whose gap is too narrow. The cell has 160 sites, on r²SCAN's lattice, with one mean-value k-point and smooth cutoffs centred on 480 eV (HSE06 and HISS) and 510 eV (DD-r²SCAN and r²SCAN). Each charge's start came from a search of many sites, shapes and spins in r²SCAN and HSE06, on an earlier build. HSE06 relaxed those starts. To find two states that a downhill path joins, one charge's structure is then given the other charge and relaxed. Each method relaxed both states at those spins, and followed each along the line through the minima, with closed shells kept unpolarised. Lower electronic states were searched for at both minima's structures, and not at the other points. The points take a looser SCF tolerance than the default, which moved a test's energy by under 0.2 meV. Where the carrier leaves its orbital on the defect, the difference of the two curves is extended as a straight line. Levels have Kumagai and Oba's correction (Phys. Rev. B 89, 195205), and count from that method's own band edges. The ions beyond the cell are added, as a second vibration that a point charge displaces, to the relaxation energies, Huang–Rhys factors, light, barriers and cross-sections. Cross-sections follow Alkauskas, Yan and Van de Walle (Phys. Rev. B 90, 075202), on each method's anharmonic curves. All take HSE06's electron–phonon coupling with the bands within 26 meV of the edge, uncorrected for the cell's charge, and a point charge's Sommerfeld factor at HSE06's harmonic mean mass. That analysis is by our own code. There is no spin–orbit coupling, dispersion term, vibrational entropy or narrowing of the gap by vibrations.", "lab_check": {"result": "This kind missed most of the marks that were set before it was compared with measurements. Only its levels passed. The figures are HSE06's, mostly for Si, Ge and GaN, and no gate oxide or silicon nitride was checked.", "levels": "Passed in HSE06 and DD-r²SCAN, and missed in the other two. 55 of 57 were found, and missed by 0.13 eV on average (10% of the gap), and by up to 0.67. DD-r²SCAN's missed by 0.13, HISS's by 0.18 and r²SCAN's by 0.28. Differences within a host missed by 0.14 eV, which is 90% of their mean size, though those over 0.2 eV had the right sign in 93% of pairs. The only three in oxides (Ga₂O₃ and ZnO) were all about 0.4 eV too shallow (34 to 71% of their depth). HSE06's gaps of GaN and AlN are 8% too narrow, and the other hybrids' 5 to 16% too wide. Oxides' gaps may be further off.", "relaxation_energies": "Missed. 20 were too large by 0.17 eV on average (53% of the measured mean), as an offset and not a factor, and the other hybrids' were larger still. In GaN about 0.07 eV of that comes from how the measured ones are defined. Changes within a host were good to 28%, and those over 0.1 eV had the right sign in 96% of pairs. Ten phonon energies were 37% too low, largely as they leave out the ions beyond the cell.", "light": "Missed. All 16 energies were too low, by 0.45 eV on average (17%; DD-r²SCAN's missed by 12% and HISS's by 11%) and by up to 1.3 in ZnO, though changes over 0.2 eV within a host all had the right sign. Ten widths in GaN were within 11% on average, but their order was unreliable.", "cross_sections": "Missed badly. 30 of 44 got a value. The 16 that release under three times their relaxation energy were off by a median factor of 10, and by up to 10⁵. The other 14 were off by a median factor of about 6,000, and by up to 10¹⁰ or more, nearly all too low, as were all 7 at attractive centres.", "barriers": "Missed. The cross-sections' own had a value for only 11, which missed by 0.02 eV on average, or as much as their size. Of the 16 classical barriers on the curves, 8 were under 0.1 eV, and the rest were 0.12 to 2.3 eV. So a high barrier or a small cross-section here doesn't show that the real capture is slow."}, "known_error": "A random sample, of 69 levels of 25 defects, was repeated in HSE06 in a cell about twice as large, at one k-point. In gaps over 2 eV the levels moved by 0.3% of the gap on average, the relaxation energies by 1.5% of their mean and the barriers by 5% of theirs. In narrower gaps those were 1.3%, 7% and 27%, the last mostly in a few cases. Cross-sections typically moved under twofold, but at worst by over 10⁵ (in Ge). By the later, fuller set of those repeats, about one in nine distances between the minima, and one in seven Huang–Rhys factors, moved by 10% or more. Searching 26 crossings in all coordinates changed their barriers by about 20% of their mean, and lowered 5 by over 0.1 eV. In a small cell, VASP's HSE06 repeated 172 sums of the two relaxation energies to 0.3% of their mean in the wider gaps, and to 0.5% in the narrower. In one more it ended in another electronic state, and was 55% higher. A barrier that rests on an extended curve is rough. Searching 61 defects again, with three times the random moves, found a lower state at 7 of their 183 stable charges (4%).", "definitions": "Q is the mass-weighted distance along the straight line from the higher charge's minimum (x = 0) to the lower's (x = 1). A charge's relaxation energy is its energy at the other's structure above its own minimum. Its phonon energy is from the cell's curvature along Q about that minimum, and its Huang–Rhys factor counts the phonons in its relaxation. A barrier on the curves is the least classical energy at which the two states meet, with the carrier at its band's edge. Tunnelling or a crossing off the line can make a real activation energy far lower, and a repulsive centre's field adds to it. Marcus's is (released − λ)²/4λ, for the mean relaxation energy λ, where the two are within twofold. A capture is inverted if it releases more than the final charge's relaxation energy. Light's energies are vertical ones, between the level and that band's edge. They're given where they lie in the gap and both charges keep the carrier on the defect, and don't show that it glows. A width is at half height, for a Gaussian. It takes one vibration along the line for all those in the cell, and so is narrower than they would give wherever soft and stiff ones both take part. A cross-section is for direct capture by many phonons alone, into one final structure, and is the coefficient over √(3kT/m), with the density-of-states mass. It leaves out capture through excited or hydrogen-like states, other vibrations, Auger capture and light, so a real one can be far larger. The carrier is taken to be in its band, though many oxides trap holes by themselves. A host's atom between the sites, with an empty site beside it, has sometimes just swung aside by about 1 Å, with its bonds whole. A small v is a vacancy.", "notes_with_values_in_HSE06_unless_they_name_another_method": ["Some of these results are doubtful; see the notes after them."], "band_gap_eV": {"HSE06": 5.59, "DD-r²SCAN": 6.65, "HISS": 6.62, "r²SCAN": 4.91}, "level_above_valence_band_eV": {"HSE06": 0.47, "DD-r²SCAN": 1.04, "HISS": 0.96, "r²SCAN": -0.03}, "distance_between_the_minima_u½Å": {"HSE06": 3.07, "DD-r²SCAN": 3.07, "HISS": 3.05, "r²SCAN": 3.05}, "longest_move_of_an_atom_Å": {"HSE06": 0.48, "DD-r²SCAN": 0.48, "HISS": 0.48, "r²SCAN": 0.48}, "part_of_each_relaxation_energy_from_ions_beyond_the_cell_eV": 0.2, "states": [{"charge": 3, "net_spin_μB": 1, "structure_in_HSE06": "One Hf lies on a 4-fold site of Al, with 4 N at 1.99 to 2.83 Å. A 4-fold site of N is empty, 1.71 Å from the Hf. Of the host's other atoms, these have drawn together: Al–N from 3.08 to 2.24 Å.", "relaxation_energy_eV": {"HSE06": 0.99, "DD-r²SCAN": 1.07, "HISS": 1.12, "r²SCAN": 0.9}, "phonon_energy_meV": {"HSE06": 29, "DD-r²SCAN": 31, "HISS": 31, "r²SCAN": 28}, "Huang_Rhys_factor": {"HSE06": 29.0, "DD-r²SCAN": 30.0, "HISS": 31.0, "r²SCAN": 27.0}}, {"charge": 2, "net_spin_μB": 0, "structure_in_HSE06": "One Hf lies on a 4-fold site of Al, with 4 N at 2.00 to 2.84 Å. A 4-fold site of N is empty, 1.76 Å from the Hf.", "relaxation_energy_eV": {"HSE06": 1.07, "DD-r²SCAN": 1.09, "HISS": 1.12, "r²SCAN": 1.04}, "phonon_energy_meV": {"HSE06": 33, "DD-r²SCAN": 34, "HISS": 34, "r²SCAN": 33}, "Huang_Rhys_factor": {"HSE06": 28.0, "DD-r²SCAN": 28.0, "HISS": 29.0, "r²SCAN": 27.0}}], "electron_capture": {"reaction": "Hf_Al–v_N(+3) + e⁻ → Hf_Al–v_N(+2)", "centre": "attractive", "energy_released_eV": {"HSE06": 5.12, "DD-r²SCAN": 5.61, "HISS": 5.66, "r²SCAN": 4.93}, "barrier_on_the_curves_eV": {"HSE06": "over 2.5", "DD-r²SCAN": "over 2.5", "HISS": "over 2.5", "r²SCAN": "over 2.5"}, "Marcus's_barrier_eV": {"HSE06": "over 2.5", "DD-r²SCAN": "over 2.5", "HISS": "over 2.5", "r²SCAN": "over 2.5"}, "emitted_light_eV": {"HSE06": 4.05, "DD-r²SCAN": 4.52, "HISS": 4.53, "r²SCAN": 3.9}, "its_width_at_0_K_eV": {"HSE06": 0.48, "DD-r²SCAN": 0.48, "HISS": 0.48, "r²SCAN": 0.47}, "doubts_on_the_cross_section": "In HSE06 the capture releases over three times its relaxation energy, where one vibration gives far too little, and other routes usually take over. An attractive centre often captures much faster through its hydrogen-like states.", "direct_multiphonon_cross_section_at_300_K_cm²": {"HSE06": "under 1e-24", "DD-r²SCAN": "under 1e-24", "HISS": "under 1e-24", "r²SCAN": "under 1e-24"}, "in_HSE06": {"coupling_eV_per_u½Å": 0.073, "coupling_taken_at": "Hf_Al–v_N(+2)", "Sommerfeld_factor_at_300_K": 33.0}}, "hole_capture": {"reaction": "Hf_Al–v_N(+2) + h⁺ → Hf_Al–v_N(+3)", "centre": "repulsive", "energy_released_eV": {"HSE06": 0.47, "DD-r²SCAN": 1.04, "HISS": 0.96, "r²SCAN": -0.03}, "barrier_on_the_curves_eV": {"HSE06": 0.08, "DD-r²SCAN": 0.0, "HISS": 0.01}, "Marcus's_barrier_eV": {"HSE06": 0.08, "DD-r²SCAN": 0.0, "HISS": 0.01, "r²SCAN": 0.26}, "absorbed_light_that_frees_the_carrier_eV": {"HSE06": 1.54, "DD-r²SCAN": 2.13, "HISS": 2.09, "r²SCAN": 1.01}, "doubts_on_the_cross_section": "A point charge overstates the repulsion of so heavy or weakly screened a carrier.", "direct_multiphonon_cross_section_at_300_K_cm²": {"HSE06": 5.7e-22, "DD-r²SCAN": 1e-20, "HISS": 8e-21, "r²SCAN": "under 1e-24"}, "its_range_among_the_hybrids_in_decades": 1.2, "in_HSE06": {"coupling_eV_per_u½Å": 0.0097, "coupling_taken_at": "Hf_Al–v_N(+3)", "Sommerfeld_factor_at_300_K": 4.3e-06, "coefficient_at_300_K_cm³_per_s": 5.3e-15, "cross_section_cm²": {"150 K": 5.3e-24, "450 K": 5.3e-21}, "its_activation_energy_near_300_K_eV": 0.16}}, "agreement_between_methods": {"the_level_lies": {"in the gap's lower half": "HSE06, DD-r²SCAN and HISS", "outside the gap": "r²SCAN"}, "the_lower_barrier_on_the_curves_is": {"the hole's": "HSE06, DD-r²SCAN, HISS and r²SCAN"}, "the_electron's_capture_is": {"inverted": "HSE06, DD-r²SCAN, HISS and r²SCAN"}, "the_hole's_capture_is": {"not inverted": "HSE06, DD-r²SCAN, HISS and r²SCAN"}, "range_of_λ_among_the_hybrids_as_percent_of_its_mean": 8}, "atoms_in_HSE06": {"orbital_that_takes_the_carrier": "By Löwdin's projections at x = 0.5 and one k-point, which can make like atoms differ, it has 23% on Hf1 (mostly d), 15% on Al1 (mostly p), 15% on Al2 (mostly p) and 8% on Al3 (mostly p), and 4% on the half of the atoms that is furthest from the defect.", "bonds_and_near_distances_that_change_most_Å_from_+3_to_+2": ["Al3–N7 2.241 → 2.851", "Al3–Al2 3.817 → 3.264", "Al1–Al3 3.813 → 3.263", "Al3–Hf1 3.441 → 3.096", "Al5–N7 2.036 → 1.932", "Al2–N5 1.839 → 1.875", "Al1–N4 1.839 → 1.876", "N6–Al2 1.834 → 1.869", "Al4–N7 1.927 → 1.892"], "shortest_distances_between_a_vacancy's_neighbours_Å": ["Al–Hf 3.25 → 3.14 (3.11 in the perfect crystal)", "Al–Hf 3.25 → 3.14 (3.11 in the perfect crystal)", "Al–Hf 3.44 → 3.10 (3.07 in the perfect crystal)", "Al–Al 3.52 → 3.24 (3.11 in the perfect crystal)", "Al–Al 3.81 → 3.26 (3.07 in the perfect crystal)", "Al–Al 3.82 → 3.26 (3.07 in the perfect crystal)"], "columns": "atom | place at x = 0, in Å from the defect's middle | move to x = 1, in Å | moments at x = 0 and 1, in μB | Bader charges likewise", "nearest_atoms": ["Hf1 | 0.00 -0.83 0.21 | 0.00 -0.03 0.03 | 0.31 0.00 | 1.93 1.50", "N1 | 1.61 -1.90 -0.25 | 0.02 -0.01 0.00 | 0.01 0.00 | -2.22 -2.23", "N2 | -1.62 -1.90 -0.25 | -0.02 -0.01 0.00 | 0.01 0.00 | -2.22 -2.24", "N3 | 0.00 -0.94 2.24 | 0.00 -0.01 0.03 | 0.00 0.00 | -2.25 -2.26", "Al1 | 1.76 1.89 0.45 | -0.14 -0.07 -0.07 | 0.14 0.00 | 2.29 2.21", "Al2 | -1.76 1.89 0.45 | 0.14 -0.07 -0.07 | 0.14 0.00 | 2.29 2.21", "Al3 | 0.00 0.87 -2.78 | 0.00 0.03 0.48 | 0.05 0.00 | 2.45 2.31", "N4 | 1.55 1.73 2.27 | 0.00 0.00 -0.02 | 0.04 0.00 | -2.48 -2.48", "N5 | -1.55 1.73 2.27 | 0.01 0.00 -0.02 | 0.04 0.00 | -2.48 -2.48", "N6 | -3.08 0.82 -0.23 | 0.00 0.01 0.00 | 0.02 0.00 | -2.47 -2.47", "N7 | 0.00 0.83 -5.02 | 0.00 0.01 -0.13 | 0.00 0.00 | -2.50 -2.48", "Al4 | -1.64 1.78 -4.66 | 0.06 -0.03 0.03 | 0.00 0.00 | 2.48 2.48", "Al5 | 0.00 0.83 -7.05 | 0.00 0.00 -0.03 | 0.00 0.00 | 2.48 2.48"]}, "curves_in_HSE06": {"columns": "x | Q in u½Å | the cell's energy in eV above its own minimum, of Hf_Al–v_N(+3) | of Hf_Al–v_N(+2). Brackets mark a point that the curve leaves out, as one charge's electrons are changing their state there or before it, and a dash one that wasn't obtained.", "points": ["-1.08 | -3.32 | 2.700 | 5.001", "-0.89 | -2.74 | 1.488 | 3.571", "-0.67 | -2.06 | 0.680 | 2.493", "-0.41 | -1.27 | 0.207 | 1.678", "0.00 | 0.00 | 0.000 | 0.869", "0.25 | 0.77 | 0.053 | 0.525", "0.50 | 1.53 | 0.200 | 0.255", "0.75 | 2.30 | 0.443 | 0.070", "1.00 | 3.07 | 0.795 | 0.000", "1.36 | 4.18 | (1.511) | 0.185", "1.64 | 5.03 | (2.057) | 0.630", "1.92 | 5.89 | – | 1.427", "2.20 | 6.76 | – | 2.627"]}, "host_crystal": {"primitive_cell_Å": ["3.1071 0.0000 0.0000", "-1.5536 2.6908 0.0000", "0.0000 0.0000 4.9789"], "supercell_matrix": [[-4, 0, 0], [1, -2, 2], [2, 5, 0]], "nearest_image_Å": 12.4, "means_over_directions_in_r²SCAN": {"optical_permittivity": 4.24, "static_permittivity": 8.23, "mean_longitudinal_optical_phonon_meV": 113}, "masses_of_one_band_and_valley_in_HSE06": {"electron": {"density_of_states": 0.3, "harmonic_mean": 0.3}, "hole": {"density_of_states": 1.6, "harmonic_mean": 0.64}}}, "notes_on_the_results": {"notes_with_values_in_HSE06_unless_they_name_another_method": ["In the search for starts this pair at +3 and +2 lay above its separated parts at every Fermi level, so there it isn't bound, and would last only while they can't move.", "In r²SCAN the level lies outside the gap, so one of the two charges would give up its carrier to a band."]}, "run_times": ["HSE06 relaxation and search for lower electronic states in our DFT code, 3 runs (159 atoms): 15 to 19 s each on one H100.", "HSE06 in our DFT code: both charges' relaxations, the points of both curves, and the searches for lower electronic states (159 atoms): 111 s on one H100.", "HSE06 relaxation of the perfect supercell, and band edges in the primitive cell, in our DFT code (160 atoms): 16 s on one H200.", "HSE06 electron–phonon couplings with the band edges in our DFT code (159 atoms): 74 s on one H100.", "DD-r²SCAN in our DFT code: both charges' relaxations, the points of both curves, and the searches for lower electronic states (159 atoms): 143 s on one H100.", "DD-r²SCAN relaxation of the perfect supercell, and band edges in the primitive cell, in our DFT code (160 atoms): 17 s on one H200.", "HISS in our DFT code: both charges' relaxations, the points of both curves, and the searches for lower electronic states (159 atoms): 174 s on one H100.", "HISS relaxation of the perfect supercell, and band edges in the primitive cell, in our DFT code (160 atoms): 34 s on one H200.", "r²SCAN in our DFT code: both charges' relaxations, the points of both curves, and the searches for lower electronic states (159 atoms): 516 s on 32 vCPUs (AMD EPYC 9755).", "r²SCAN relaxation of the perfect supercell, and band edges in the primitive cell, in our DFT code (160 atoms): 12 s on one H200."]}